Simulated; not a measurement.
{"formula": "VCrFe14", "space_group": "Cmmm", "property": "Bader charges", "method": {"name": "r²SCAN, with Bader's analysis of the density", "program": "our DFT code", "known_error": "In our tests on over 100 crystals, our DFT code's and VASP's mean charges of an element differed by 0.01 e in the median, and by about 0.3 e at most, in perchlorates, where our DFT code's match a calculation with all the electrons."}, "notes": ["Sites are numbered by element in the order of the structure's list, and are given only where an element's atoms differ by 0.05 e or more.", "A Bader charge is not an oxidation state: in a salt it's usually smaller, and in an alloy it also counts how the atoms share the space.", "Our own script averages the atoms' charges, and gives any maximum of the density on a bond between two like atoms of a non-metal or metalloid to those atoms.", "Electrons between the atoms, as in an electride, count as an atom's unless the density has a maximum there.", "The remaining notes are on the crystal's structure and ground state.", "r²SCAN puts the magnetic metals Cr, Fe and Co too low in energy beside many of their compounds, so one that has been made can seem unstable, most of all where that element is among its competing phases.", "r²SCAN can give a metal moments that are too large, or that the real one lacks, and can choose the wrong order."], "structure": {"cell": {"a": 5.846, "b": 8.044, "c": 8.034}, "sites": [["V", "2a", 0, 0, 0], ["Cr", "2b", 0.5, 0, 0], ["Fe", "2c", 0.5, 0, 0.5], ["Fe", "2d", 0, 0, 0.5], ["Fe", "4e", 0.25, 0.25, 0], ["Fe", "4f", 0.25, 0.25, 0.5], ["Fe", "8n", 0, 0.2507, 0.2503], ["Fe", "8o", 0.2484, 0, 0.2519]], "relaxed_in": "r²SCAN", "starting_structure": "a calculated one from the Alexandria database"}, "values": {"mean_charges_e": {"V": 0.84, "Cr": 0.44, "Fe": -0.09}, "charges_of_unlike_sites_e": {"Fe1": 0.02, "Fe2": 0.0, "Fe3": -0.29, "Fe4": 0.01, "Fe5": -0.04, "Fe6": -0.14}, "mean_basin_volumes_Å3": {"V": 10.1, "Cr": 11.2, "Fe": 12.0}}, "ground_state": {"method": "r²SCAN", "program": "our DFT code", "energy_above_hull_meV_per_atom": 30, "magnetic_order": "ferrimagnetic"}, "run_times": {"this_property": ["Our DFT code, r²SCAN single point with Bader charges (16 atoms, 1,152 k-points, spin-polarised): 4.4 min on 16 vCPUs (Intel Xeon)."]}}